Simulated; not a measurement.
{"formula": "LaPtCuIn5", "space_group": "Imm2", "property": "Bader charges", "method": {"name": "r²SCAN, with Bader's analysis of the density", "program": "our DFT code", "known_error": "In our tests on over 100 crystals, our DFT code's and VASP's mean charges of an element differed by 0.01 e in the median, and by about 0.3 e at most, in perchlorates, where our DFT code's match a calculation with all the electrons."}, "notes": ["Sites are numbered by element in the order of the structure's list, and are given only where an element's atoms differ by 0.05 e or more.", "A Bader charge is not an oxidation state: in a salt it's usually smaller, and in an alloy it also counts how the atoms share the space.", "Our own script averages the atoms' charges, and gives any maximum of the density on a bond between two like atoms of a non-metal or metalloid to those atoms.", "Electrons between the atoms, as in an electride, count as an atom's unless the density has a maximum there.", "The values leave out spin–orbit coupling."], "structure": {"cell": {"a": 4.34, "b": 7.984, "c": 10.467}, "sites": [["La", "2a", 0, 0, 0], ["Pt", "2b", 0, 0.5, 0.2613], ["Cu", "2b", 0, 0.5, 0.7505], ["In", "2b", 0, 0.5, 1.0029], ["In", "4d", 0, 0.1895, 0.3555], ["In", "4d", 0, 0.1964, 0.6601]], "relaxed_in": "r²SCAN", "starting_structure": "a calculated one from the Open Quantum Materials Database"}, "values": {"mean_charges_e": {"La": 1.57, "Pt": -1.46, "Cu": -0.55, "In": 0.09}, "charges_of_unlike_sites_e": {"In1": 0.03, "In2": 0.09, "In3": 0.12}, "mean_basin_volumes_Å3": {"La": 25.2, "Pt": 25.6, "Cu": 17.9, "In": 22.5}}, "ground_state": {"method": "r²SCAN", "program": "our DFT code", "energy_above_hull_meV_per_atom": 61, "magnetic_order": "none"}, "run_times": {"this_property": ["Our DFT code, r²SCAN single point with Bader charges (8 atoms, 540 k-points): 92 s on 4 vCPUs (Intel Xeon)."]}}